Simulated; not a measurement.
{"formula": "Sr2FeTiO6", "space_group": "P4/mmm", "property": "magnetic moments under pressure", "method": {"name": "r²SCAN+U (U = 2.5 eV on Fe and 1.4 eV on Ti), from cells of slightly less and more volume with the shape and atoms relaxed, at 0 K", "program": "dft", "known_error": "In our tests of r²SCAN on three strongly magnetic metals, the net moment's fall with pressure was within 12% of the measured one in two of them, but three times too small in YFe₂, and in 29 crystals whose d ln m/d ln V was 1 or more, another meta-GGA found no magnetic order in half, and typically differed by a factor of two in the rest."}, "notes": ["The remaining notes are on the crystal's structure and ground state.", "r²SCAN+U can choose the wrong magnetic order, or give one to a crystal that really has none."], "caution": "The crystal's structure or ground state is in some doubt; see the notes after the results.", "values": {"hydrostatic_bulk_modulus_GPa": 175}, "structure": {"cell": {"a": 3.892, "c": 7.72}, "sites": [["Sr", "2g", 0, 0, 0.2445], ["Fe", "1c", 0.5, 0.5, 0], ["Ti", "1d", 0.5, 0.5, 0.5], ["O", "2e", 0, 0.5, 0.5], ["O", "2f", 0, 0.5, 0], ["O", "2h", 0.5, 0.5, 0.2469]], "relaxed_in": "r²SCAN+U (U = 2.5 eV on Fe and 1.4 eV on Ti)", "starting_structure": "a calculated one from the Materials Project"}, "ground_state": {"method": "r²SCAN+U", "program": "dft", "energy_above_hull_meV_per_atom": 10, "magnetic_order": "ferromagnetic"}, "notes_on_the_results": {"notes": ["With 2% less and more volume (steps of 0.02 in ln V), and the shape and atoms relaxed, in the same magnetic order, the pressure changes by +3.66 and −3.35 GPa, which is a bulk modulus of 175 GPa. Each 1% of volume changes a by 0.33% and c by 0.34%.", "The integral of the spin density's size, which is 0.43 μB per atom, changes by −0.64% when squeezed and by +0.68% when stretched, so d ln m/d ln V is 0.33. The net moment doesn't change.", "The remaining notes are on the crystal's structure and ground state.", "The Fe ions lie on a symmetry axis and, by a rough count from the net moment, may have their d level partly filled, and no run started from a Jahn–Teller distortion that alternates from ion to ion. So r²SCAN+U could have missed a gap that needs such a distortion, or an order of the orbitals or charges.", "The crystal comes out as a metal with its U, which suits insulators: a U favours moments, and an order of charges or orbitals that would open a gap can be missed."]}, "run_times": {"this_property": ["r²SCAN+U relaxation in a fixed cell, 5 runs (10 atoms, 810 k-points, spin-polarised): from 14 s (1 step) to 26 s (4 steps) on 16 vCPUs (AMD EPYC), summing to 1.7 min."]}}